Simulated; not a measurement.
{"formula": "InSe3", "space_group": "P1", "property": "relaxed structure and formation energy", "method": {"name": "r²SCAN+rVV10", "program": "dft", "known_error": "On layered crystals in our tests, it missed measured formation enthalpies by 0.08 eV per atom and volumes by 1.9% on average. Its competing phases and elements may have used any of our builds. Put on one zero, their energies agreed within 0.13 meV per atom in nine of ten, but about one magnetic run in fifty ended in another state."}, "notes": ["A learned potential took the relaxation's first steps, and DFT finished it. No distortion of lower symmetry was looked for, except any that an order of spins or orbitals brings, so the crystal may be unstable against one.", "The hull is built from a list of measured and predicted phases of these elements, in the same method. Most of those were relaxed by a learned potential and then loosely by DFT, which in a few left the potential's cell as it was.", "A label such as In1 counts that element's sites, in the structure's order.", "The formation energy is relative to fcc In and trigonal Se."], "caution": "Some of these results are doubtful; see the notes after them.", "values": {"formation_energy_eV_per_atom": -0.337, "energy_above_hull_meV_per_atom": 84, "cohesive_energy_eV_per_atom": 3.02, "band_gap_eV": 0.45, "gap_is_direct": false, "least_direct_gap_eV": 0.51, "density_g_per_cm3": 5.17, "volume_Å3_per_atom": 28.23, "magnetic_order": "none", "dimensions_of_bonding": 2, "is_polar": true, "nearest_neighbours_Å": {"Se–Se": 2.35, "In–Se": 2.57}, "neighbours": {"In1": "5 Se at 2.63 to 2.88 Å [InSe₅ square pyramid; 2 more Se at 3.52 to 3.58 Å]", "In2": "4 Se at 2.57 to 2.64 Å [InSe₄ tetrahedron, angles 98 to 118°]", "Se1": "2 Se at 2.35 and 2.44 Å (107° apart)", "Se2 and Se5": "1 Se at 2.35 to 2.37 Å and 1 In at 2.57 to 2.61 Å (Se–Se–In 91 to 94°)", "Se3 and Se4": "1 Se at 2.37 to 2.44 Å and 2 In at 2.72 to 2.88 Å", "Se6": "3 In (1 at 2.62, 1 at 2.63 and 1 at 2.64 Å)"}, "shortest_distances_of_other_pairs_Å": {"In–In": 3.86}, "lowest_mixture_of_other_formulas": [{"formula": "In2Se3", "space_group": "I4_1/amd", "share_of_atoms": 0.625, "formation_energy_eV_per_atom": -0.674, "structure_is_by_analogy": true}, {"formula": "Se", "share_of_atoms": 0.375}], "energy_above_that_mixture_meV_per_atom": 84}, "structure": {"cell": {"a": 3.958, "b": 7.091, "c": 8.586, "alpha": 71.81, "beta": 88.46, "gamma": 80.68}, "sites": [["In", "1a", 0, 0, 0], ["In", "1a", 0.4626, 0.276, 0.6024], ["Se", "1a", 0.033, 0.3248, 0.2339], ["Se", "1a", 0.3261, 0.5425, 0.3147], ["Se", "1a", 0.4531, 0.0375, 0.2218], ["Se", "1a", 0.5684, 0.7863, 0.912], ["Se", "1a", 0.5727, 0.9018, 0.621], ["Se", "1a", 0.9267, 0.3548, 0.7749]], "relaxed_in": "r²SCAN+rVV10", "before_relaxation": {"source": "a calculated one from the Alexandria database", "space_group": "P1", "cell": {"a": 4.02, "b": 7.501, "c": 8.901, "alpha": 71.01, "beta": 89.35, "gamma": 80.85}, "sites": [["In", "1a", 0, 0, 0], ["In", "1a", 0.446, 0.2629, 0.6062], ["Se", "1a", 0.0242, 0.2929, 0.2394], ["Se", "1a", 0.3364, 0.4978, 0.3118], ["Se", "1a", 0.4493, 0.0208, 0.2223], ["Se", "1a", 0.5706, 0.794, 0.9158], ["Se", "1a", 0.5721, 0.9027, 0.633], ["Se", "1a", 0.917, 0.3409, 0.7725]]}}, "notes_on_the_results": {"notes": ["With a gap as narrow as this crystal's, r²SCAN+rVV10 can put the wrong valley lowest, as it does in Ge.", "Through its 5 Se, In1 shares edges with 2 In, and corners with 2 In (In–Se–In 95 to 97°). Through its 4 Se, In2 shares corners with 4 In (In–Se–In 95 to 98°).", "The strongest bonds, judged by their lengths, form layers, and the shortest contact between those is Se–Se at 3.47 Å.", "Another structure of this formula, one from Alexandria in space group P1 too but with its atoms arranged differently, lies 22 meV per atom below the crystal. That structure has a formation energy of −0.358 eV per atom and 29.0 Å³ per atom, and is listed with 8 atoms in its primitive cell. On its own mesh of k-points, that structure's gap is 1.0 eV in r²SCAN+rVV10.", "No moments survive from a start with parallel spins.", "The band gap is indirect, from the zone-boundary point k = (0, 0, 0.5) to a point near k = (0.14, 0.02, 0.27). At their nearest, the two edges' k-points lie 0.29 Å⁻¹ apart. The least direct gap lies at a point near k = (0, 0.19, 0.4). Here k is in the reciprocal axes of the conventional cell.", "In r²SCAN+rVV10, a gap as narrow as this crystal's is often half the real one, or less."]}, "run_times": {"relaxation_and_ground_state": ["The learned potential PET-MAD, first guess at the structure, which DFT may not use (8 atoms): 13 s on 4 vCPUs (Intel Xeon).", "r²SCAN+rVV10 single point (8 atoms, 48 k-points, spin-polarised): 29 s on 4 vCPUs (AMD EPYC).", "r²SCAN+rVV10 relaxation, 2 runs (8 atoms): 34 s (84 k-points, 11 steps) and 42 s (192 k-points, 6 steps) on 16 vCPUs (AMD EPYC).", "r²SCAN+rVV10 single point with band energies, 3 runs (8 atoms, 112 k-points): from 11 s (bands at 15 k-points) to 31 s (bands at 330 k-points) on 16 vCPUs (AMD EPYC), summing to 55 s.", "Together these used 38 vCPU-minutes."]}}